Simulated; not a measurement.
{"formula": "Na2Mn3Cl8", "space_group": "R-3m", "property": "dielectric response", "method": {"name": "r²SCAN+U (U = 1.7 eV on Mn) finite displacements for the vibrations and the Born charges, by forces and Berry phases, and HSE06 perturbation theory for the electronic permittivity, at 0 K, in its magnetic order", "program": "dft", "known_error": "In our tests of this method on magnetic insulators in which HSE06 gave a value, most of them with a U, the electronic permittivity was typically 5% from the measured one (12 crystals, whose mean errors reached 10%), and the static one typically 7% (15, many measured at room temperature, whose mean errors reached 21%)."}, "notes": ["The indices and the reflectance, at normal incidence, hold well below the gap and above the vibrations, and the polarisability is by Clausius and Mossotti's relation. A single permittivity is a mean over directions, and the single index and the reflectance follow from the mean electronic permittivity. The principal indices are listed lowest first, and the birefringence is their spread.", "Tensors have x along a and y in the plane of a and b, and a Born tensor is that of the atom at its site's listed position, with a row for each direction of the field. An element's sites are numbered in the structure's order.", "The listed frequencies are harmonic, at Γ and transverse, with each degenerate set given once. Stability away from Γ wasn't calculated.", "The remaining notes are on the crystal's structure and ground state.", "In our tests on five chlorides and bromides, the gap in r²SCAN with a U was up to 1.5 eV too narrow.", "r²SCAN+U can choose the wrong magnetic order, or give one to a crystal that really has none."], "caution": "Some of these results are doubtful; see the notes after them.", "values": {"static_permittivity": 6.27, "electronic_permittivity": 2.76, "ionic_permittivity": 3.51, "refractive_index": 1.66, "principal_refractive_indices": [1.609, 1.687, 1.687], "birefringence": 0.077, "reflectance_below_the_gap": 0.062, "electronic_polarisability_Å3_per_formula_unit": 27.8, "static_permittivity_tensor": [[6.78, 0, 0], [0, 6.78, 0], [0, 0, 5.25]], "electronic_permittivity_tensor": [[2.84, 0, 0], [0, 2.84, 0], [0, 0, 2.59]], "born_charges_e": [{"site": "Na", "mean": 1.18, "tensor": [[1.05, 0, 0], [0, 1.05, 0], [0, 0, 1.44]]}, {"site": "Mn", "mean": 2.17, "tensor": [[2.19, 0, 0], [0, 2.71, 0.24], [0, 0.24, 1.6]]}, {"site": "Cl1", "mean": -1.11, "tensor": [[-1.27, 0, 0], [0, -1.27, 0], [0, 0, -0.78]]}, {"site": "Cl2", "mean": -1.11, "tensor": [[-1.05, -0.17, -0.24], [-0.17, -1.25, 0.14], [-0.2, 0.11, -1.02]]}], "infrared_active_frequencies_cm-1": [81, 100, 128, 131, 151, 152, 179, 200, 207, 227, 247, 249], "permittivity_that_each_adds": [0.0, 0.02, 0.03, 0.03, 0.83, 0.61, 1.56, 0.06, 0.1, 0.1, 0.15, 0.04], "other_optical_frequencies_cm-1": [64, 106, 122, 125, 130, 145, 173, 176, 183, 189, 230, 245], "highest_polar_longitudinal_frequency_cm-1": 285}, "structure": {"cell": {"a": 7.46, "c": 19.616}, "sites": [["Na", "6c", 0, 0, 0.3418], ["Mn", "9d", 0.5, 0, 0.5], ["Cl", "6c", 0, 0, 0.0952], ["Cl", "18h", 0.1585, 0.8415, 0.2399]], "relaxed_in": "r²SCAN+U (U = 1.7 eV on Mn)", "starting_structure": "a measured one from the Crystallography Open Database"}, "ground_state": {"method": "r²SCAN+U", "program": "dft", "energy_above_hull_meV_per_atom": 1, "magnetic_order": "antiferromagnetic", "kind_of_order_is_decided_in_this_method": false}, "notes_on_the_results": {"notes": ["Those differ slightly, which adds to the error of any difference between the runs, and can by itself fail a check.", "Perturbation theory here doesn't take r²SCAN with spin, so the electronic permittivity is HSE06's, on the same structure. The field's k-mesh was a little too coarse. So HSE06's response is corrected by half of the change that PBEsol+U shows from that mesh to a converged one, since HSE06's electronic permittivity changed by about that share in our tests. Uncorrected, the mean electronic permittivity is 2.74.", "Of the 3.51 that the ions add to the mean permittivity, 1.56 comes from the vibration at 179 cm⁻¹ (kinetic energy 54% Cl and 46% Mn), 0.83 from that at 151 cm⁻¹ (50% Na, 29% Cl and 21% Mn) and 0.61 from that at 152 cm⁻¹ (46% Cl and 45% Na). The polar vibrations' mean frequency, weighted by what each adds and taken over inverse squares, is 169 cm⁻¹.", "The lowest optical vibration's kinetic energy is 67% Mn and 33% Cl, and the highest one's 58% Mn and 41% Cl.", "The structure's symmetry forbids piezoelectricity.", "For comparison, the crystal was relaxed again and calculated wholly in PBEsol, with a U of 3.9 eV on Mn. Its volume there is 1.0% smaller. Its gap on the k-mesh is then 4.04 eV. That gives a mean electronic permittivity of 2.97 and a static one of 6.55, with the lowest vibration at 60 cm⁻¹. That relaxation, and any run in PBEsol with phonons or Berry phases, count in this record's times, but not in its values.", "The remaining notes are on the crystal's structure and ground state.", "The magnetic order is undecided, since the lowest states are too close to rank with confidence.", "The gap depends on the order: in r²SCAN+U and on the same k-points, another state, with a net moment of 15.0 μB per formula unit, has a gap that is 0.06 eV narrower."]}, "run_times": {"this_property": ["r²SCAN+U finite-difference Γ-point phonons with their ground state (26 atoms, 25 k-points, spin-polarised): 2.8 min on 16 vCPUs (AMD EPYC).", "r²SCAN+U single point with Berry-phase polarisation (26 atoms, 3×3×3 k-mesh, spin-polarised): 29 s on 4 vCPUs (Intel Xeon).", "r²SCAN+U single point with Berry-phase polarisation, 10 runs (26 atoms, 3×3×3 k-mesh, spin-polarised): 17 to 37 s each on 16 vCPUs, summing to 4.9 min.", "HSE06 single point (26 atoms, 4 k-points, spin-polarised): 37 s on 16 vCPUs (Intel Xeon).", "HSE06 DFPT permittivity and Born charges with their ground state (26 atoms, 4 k-points, spin-polarised): 12 min on 32 vCPUs (Intel Xeon).", "PBEsol+U single point (26 atoms, 25 k-points, spin-polarised): 15 s on 4 vCPUs (AMD EPYC).", "PBEsol+U single point, 2 runs (26 atoms, 64 k-points, spin-polarised): 9 s each on 16 vCPUs.", "PBEsol+U single point with band energies, 4 runs (26 atoms, 64 k-points, spin-polarised): from 12 s (bands at 4 k-points) to 21 s (bands at 26 k-points) on 16 vCPUs, summing to 65 s.", "PBEsol+U DFPT permittivity and Born charges with their ground state (26 atoms, 4 k-points, spin-polarised): 71 s on 16 vCPUs (Intel Xeon).", "PBEsol+U DFPT permittivity and Born charges with their ground state (26 atoms, 25 k-points, further k-points of its own for the field's response, spin-polarised): 63 s on 16 vCPUs (Intel Xeon).", "PBEsol+U relaxation (26 atoms, 25 k-points, spin-polarised, 5 steps): 12 s on 16 vCPUs (AMD EPYC).", "PBEsol+U DFPT Γ-point phonons, permittivity and Born charges with their ground state (26 atoms, 25 k-points, further k-points of its own for the field's response, spin-polarised): 4.4 min on 16 vCPUs (Intel Xeon).", "Together these used 11 vCPU-hours."]}}